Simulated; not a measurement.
{"formula": "RbSm2CuSe4", "space_group": "Cmcm", "property": "electronic permittivity and Born charges", "method": {"name": "HSE06 perturbation theory, with the ions held, on the structure from r²SCAN+rVV10", "program": "our DFT code", "known_error": "In our tests of HSE06 on 19 crystals without moments, the electronic permittivity was typically 2% from the measured one, and at worst 35% too low, but no tested crystal had 4f in the core."}, "notes": ["The indices and the reflectance, at normal incidence, hold well below the gap and above the vibrations, and the polarisability is by Clausius and Mossotti's relation. A single permittivity is a mean over directions, and the single index and the reflectance follow from the mean electronic permittivity. The principal indices are listed lowest first, and the birefringence is their spread.", "Tensors have x along a and y in the plane of a and b, and a Born tensor is that of the atom at its site's listed position, with a row for each direction of the field. An element's sites are numbered in the structure's order.", "The structure's stability wasn't tested in HSE06.", "The remaining notes are on the crystal's structure and ground state.", "Sm is calculated as trivalent, with its 4f electrons held in the core, so their moment and levels are left out. Its PAW file is pslibrary's, regenerated with an added f projector that was set by agreement with VASP.", "Sm's empty 4f level may really lie below the conduction band, and narrow the gap.", "r²SCAN+rVV10 puts Cu's and Ag's filled d levels too high, so such a compound's gap is typically 0.6 to 1.1 eV too narrow, and can close."], "caution": "Some of these results are doubtful; see the notes after them.", "values": {"electronic_permittivity": 6.2, "refractive_index": 2.49, "principal_refractive_indices": [2.378, 2.533, 2.556], "birefringence": 0.178, "reflectance_below_the_gap": 0.182, "electronic_polarisability_Å3_per_formula_unit": 32.6, "electronic_permittivity_tensor": [[6.41, 0, 0], [0, 5.66, 0], [0, 0, 6.54]], "born_charges_e": [{"site": "Rb", "mean": 1.27, "tensor": [[1.09, 0, 0], [0, 1.53, 0], [0, 0, 1.18]]}, {"site": "Sm", "mean": 4.05, "tensor": [[4.35, 0, 0], [0, 3.56, 0.02], [0, 0.36, 4.25]]}, {"site": "Cu", "mean": 0.56, "tensor": [[0.69, 0, 0], [0, 0.5, 0], [0, 0, 0.51]]}, {"site": "Se1", "mean": -2.85, "tensor": [[-3.7, 0, 0], [0, -3.19, 0.98], [0, 0.87, -1.67]]}, {"site": "Se2", "mean": -2.28, "tensor": [[-1.72, 0, 0], [0, -1.45, 0], [0, 0, -3.65]]}, {"site": "Se3", "mean": -2.4, "tensor": [[-2.52, 0, 0], [0, -2.25, 0.42], [0, 0.57, -2.44]]}]}, "structure": {"cell": {"a": 4.165, "b": 14.339, "c": 14.424}, "sites": [["Rb", "4c", 0, 0.1086, 0.25], ["Sm", "8f", 0, 0.3652, 0.0628], ["Cu", "4c", 0, 0.838, 0.25], ["Se", "4a", 0, 0, 0], ["Se", "4c", 0, 0.43, 0.25], ["Se", "8f", 0, 0.2638, 0.6132]], "relaxed_in": "r²SCAN+rVV10", "starting_structure": "a measured one from the Crystallography Open Database"}, "ground_state": {"method": "r²SCAN+rVV10", "program": "our DFT code", "energy_above_hull_meV_per_atom": 0, "magnetic_order_without_4f_moments": "none"}, "notes_on_the_results": {"notes": ["The field's k-mesh was a little too coarse. So HSE06's response is corrected by two thirds of the change that r²SCAN shows from that mesh to a converged one, since HSE06's electronic permittivity changed by about that share in our tests. Uncorrected, the mean electronic permittivity is 6.08.", "Where the gap without exact exchange is narrow or closed, as it is here, HSE06's electronic permittivity can be far off."]}, "run_times": {"this_property": ["Our DFT code, HSE06 single point (16 atoms, 24 k-points): 2.6 min on 16 vCPUs (Intel Xeon).", "Our DFT code, HSE06 DFPT permittivity and Born charges with their ground state (16 atoms, 24 k-points): 40 min on 32 vCPUs (Intel Xeon).", "Our DFT code, r²SCAN DFPT permittivity and Born charges with their ground state, 2 runs (16 atoms): 3.6 min (24 k-points) and 12 min (80 k-points, 384-point k-mesh for the field's response in a reduced basis) on 16 vCPUs.", "Together these used 26 vCPU-hours."]}}